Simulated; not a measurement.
{"formula": "Ag7Au", "space_group": "Fm-3m", "property": "Bader charges", "method": {"name": "r²SCAN, with Bader's analysis of the density", "program": "our DFT code", "known_error": "In our tests on over 100 crystals, our DFT code's and VASP's mean charges of an element differed by 0.01 e in the median, and by about 0.3 e at most, in perchlorates, where our DFT code's match a calculation with all the electrons."}, "notes": ["Sites are numbered by element in the order of the structure's list, and are given only where an element's atoms differ by 0.05 e or more.", "A Bader charge is not an oxidation state: in a salt it's usually smaller, and in an alloy it also counts how the atoms share the space.", "Our own script averages the atoms' charges, and gives any maximum of the density on a bond between two like atoms of a non-metal or metalloid to those atoms.", "Electrons between the atoms, as in an electride, count as an atom's unless the density has a maximum there.", "The values leave out spin–orbit coupling."], "values": {"mean_charges_e": {"Ag": 0.05, "Au": -0.37}, "charges_of_unlike_sites_e": {"Ag1": 0.01, "Ag2": 0.06}, "mean_basin_volumes_Å3": {"Ag": 16.9, "Au": 19.9}}, "structure": {"cell": {"a": 8.211}, "sites": [["Ag", "4a", 0, 0, 0], ["Ag", "24d", 0, 0.25, 0.25], ["Au", "4b", 0.5, 0.5, 0.5]], "relaxed_in": "r²SCAN", "starting_structure": "a calculated one from the Alexandria database"}, "ground_state": {"method": "r²SCAN", "program": "our DFT code", "energy_above_hull_meV_per_atom": 1, "magnetic_order": "none"}, "run_times": {"this_property": ["Our DFT code, r²SCAN single point with Bader charges (8 atoms, 9×9×9 k-mesh): 11 s on 4 vCPUs (AMD EPYC)."]}}